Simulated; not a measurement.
{"formula": "Sc3Bi", "space_group": "I4/mmm", "property": "magnetic ground state among collinear orders", "method": {"name": "r²SCAN", "program": "dft", "known_error": "On metals with no moment on V to Ni or in an f shell in our tests, it told rightly whether a magnet has a net moment or is an antiferromagnet in 4 of 7, gave moments to 7 of 18 that have no magnetic order, and made weak magnets' moments several times too large. Its competing phases and elements may have used any of our builds. Put on one zero, their energies agreed within 0.13 meV per atom in nine of ten, but about one magnetic run in fifty ended in another state."}, "notes": ["The moments are spins alone, and a site's is that within a sphere whose radius is about 0.4 of its atom's shortest bond.", "A label such as Sc1 counts that element's sites, in the structure's order.", "The values with spin–orbit coupling rest on a further run, with no atom moved and the spins started along c. All the others leave it out.", "r²SCAN can give a metal moments that are too large, or that the real one lacks, and can choose the wrong order."], "caution": "Some of these results are doubtful; see the notes after them.", "structure": {"cell": {"a": 4.377, "c": 10.01}, "sites": [["Sc", "2a", 0, 0, 0], ["Sc", "4d", 0, 0.5, 0.25], ["Bi", "2b", 0, 0, 0.5]], "relaxed_in": "r²SCAN", "starting_structure": "a calculated one from the Alexandria database"}, "values": {"magnetic_order": "ferromagnetic", "kind_of_order_is_decided_in_this_method": true, "net_moment_μB_per_formula_unit": 1.64, "magnetisation_T": 0.2, "site_moments_μB": {"Sc1": 0.31, "Sc2": 0.42, "Bi": -0.03}, "spin_polarisation_at_fermi_level_percent": -3, "with_spin_orbit": {"sizes_of_spin_moments_μB": {"Sc": {"from": 0.31, "to": 0.43}}, "net_spin_moment_μB_per_formula_unit": 1.65}, "without_it_on_the_same_k_points": {"sizes_of_spin_moments_μB": {"Sc": {"from": 0.31, "to": 0.42}}, "net_spin_moment_μB_per_formula_unit": 1.64}, "list_of_orders": [{"order": "parallel spins", "energy_meV_per_magnetic_atom": 0}, {"order": "spins opposed in none of the Sc2–Sc2 pairs at 3.09 Å, half of the Sc1–Sc2 pairs at 3.32 Å and all of the Sc1–Sc1 pairs at 5.89 Å", "energy_meV_per_magnetic_atom": 11.5}, {"order": "spins opposed in half of the Sc2–Sc2 pairs at 3.09 Å (0.3 μB on only 2/3 of the Sc)", "energy_meV_per_magnetic_atom": 26}]}, "ground_state": {"method": "r²SCAN", "program": "dft", "energy_above_hull_meV_per_atom": 85}, "notes_on_the_results": {"notes": ["By their coarse meshes of k-points, the list's energies can be several meV off.", "The polarisation is averaged over about 0.1 eV, and is negative since it favours the minority spin.", "This is the lowest state found from ten collinear starts. The list's distances and energies, per Sc, are from rougher runs with fewer k-points, on the structure relaxed from parallel spins. With the two compared states relaxed and with the full k-points, the best other state lies 8.7 meV per Sc higher. The list leaves out further states, from +27 up."]}}